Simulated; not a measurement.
{"formula": "Ti3Ge", "space_group": "Pmmn", "property": "magnetic ground state among collinear orders", "method": {"name": "r²SCAN", "program": "dft", "known_error": "On metals with no moment on V to Ni or in an f shell in our tests, it told rightly whether a magnet has a net moment or is an antiferromagnet in 4 of 7, gave moments to 7 of 18 that have no magnetic order, and made weak magnets' moments several times too large. Its competing phases and elements may have used one too. Put on one zero, their energies agreed within 0.13 meV per atom in nine of ten, but about one magnetic run in fifty ended in another state."}, "notes": ["The moments are spins alone, and a site's is that within a sphere whose radius is about 0.4 of its atom's shortest bond.", "A label such as Ti2 counts that element's sites, in the structure's order."], "caution": "Some of these results are doubtful; see the notes after them.", "values": {"magnetic_order": "antiferromagnetic", "kind_of_order_is_decided_in_this_method": false, "net_moment_μB_per_formula_unit": 0.0, "site_moments_μB": {"Ti2": [0.45, -0.45]}, "list_of_orders": [{"order": "the ground state's order (spins opposed in all of the Ti2–Ti2 pairs at 2.69 Å and 1/3 at 2.74 Å)", "energy_meV_per_magnetic_atom": -1.8}, {"order": "no moments", "energy_meV_per_magnetic_atom": 0}]}, "structure": {"origin_choice": 2, "cell": {"a": 4.533, "b": 5.447, "c": 5.18}, "sites": [["Ti", "2a", 0.25, 0.25, 0.1212], ["Ti", "4e", 0.25, 0.0017, 0.6471], ["Ge", "2b", 0.25, 0.75, 0.1692]], "relaxed_in": "r²SCAN", "starting_structure": "a calculated one from the Open Quantum Materials Database"}, "ground_state": {"method": "r²SCAN", "program": "dft", "energy_above_hull_meV_per_atom": 66}, "notes_on_the_results": {"notes": ["By their coarse meshes of k-points, the list's energies can be several meV off.", "Another structure of this formula, one built by analogy in space group P4_2/n, lies 60 meV per atom below the crystal.", "Another structure of this formula, one from the Materials Project in space group I-4, lies 50 meV per atom below the crystal.", "The magnetic order is undecided, since the lowest states are too close to rank with confidence. The values are for one of them. Spins are opposed in all of the Ti2–Ti2 pairs at 2.70 Å and in 1/3 at 2.74 Å. The spins form alternating (010) layers, 2.7 Å apart. Only some starts reach its moments, and DFT often gives such a metal moments that the real one lacks, so this one's may not be real.", "This is the lowest state found from 20 collinear starts. The list's distances and energies, per magnetic atom, are from rougher runs with fewer k-points, on the structure relaxed from parallel spins. With the two compared states relaxed and with the full k-points, this state lies 3.6 meV per magnetic atom below the state without moments. The atoms that count as magnetic here are 2/3 of the Ti."]}}